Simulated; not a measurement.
{"formula": "Li2CeAmMo4O16", "space_group": "P-4", "property": "relaxed structure and formation energy", "method": {"name": "r²SCAN+U (U = 1 eV on Ce and 2.7 eV on Mo)", "program": "dft", "known_error": "On oxides and halides of Ce and uranium in our tests, it missed measured formation enthalpies by 0.04 eV per atom on average."}, "notes": ["DFT took every step of the relaxation. No distortion of lower symmetry was looked for, except any that an order of spins or orbitals brings, so the crystal may be unstable against one.", "The values with spin–orbit coupling rest on a further run, with no atom moved and the spins started along c. All the others leave it out.", "The hull is built from a list of measured and predicted phases of these elements, in the same method. Most of those were relaxed by a learned potential and then loosely by DFT, which in a few left the potential's cell as it was.", "The energies of the metals with a U, and of O₂, F₂ and Cl₂, each have a shift that is fitted to measured formation enthalpies.", "The density takes Am's mass number as 243.", "The states at the Fermi level are averaged over about 0.1 eV.", "A label such as Mo1 counts that element's sites, in the structure's order.", "Our list of phases has no other structure of this formula, so none was compared.", "Nearly all the compounds of Am from which the hull is built are copies of like elements' compounds, so a missing competing phase is likelier than usual.", "A partly filled 5f shell has several states in r²SCAN, and a calculation can end in one that is up to 0.1 eV per atom above the lowest, with another gap and another ranking of the magnetic orders. In our tests against measurement, r²SCAN bound trivalent americium too weakly, by about 0.8 eV for each Am atom, and tetravalent by 0.4. So it can make americium divalent where it really isn't.", "The moments on americium are the spins alone, without the orbital moment. In trivalent americium, the usual kind, the orbital moment cancels the spin, so americium may really have no moment.", "Americium has no stable isotope, so this crystal is radioactive.", "The electrons with a U may settle in several states, and this is the lowest that a search found in this cell. The moment on Ce is the spin alone, without the orbital moment, which opposes the spin and is usually larger.", "Its two gaps alone don't show whether spin–orbit coupling has inverted the bands.", "The formation energy isn't corrected for spin–orbit coupling.", "r²SCAN+U can choose the wrong magnetic order, or give one to a crystal that really has none."], "caution": "Some of these results are doubtful; see the notes after them.", "structure": {"cell": {"a": 5.251, "c": 11.315}, "sites": [["Li", "2g", 0, 0.5, 0.2756], ["Ce", "1a", 0, 0, 0], ["Am", "1d", 0.5, 0.5, 0.5], ["Mo", "1b", 0, 0, 0.5], ["Mo", "1c", 0.5, 0.5, 0], ["Mo", "2g", 0, 0.5, 0.7476], ["O", "4h", 0.1482, 0.2453, 0.4154], ["O", "4h", 0.151, 0.7364, 0.8342], ["O", "4h", 0.2377, 0.3472, 0.6598], ["O", "4h", 0.2593, 0.6534, 0.0843]], "relaxed_in": "r²SCAN+U (U = 1 eV on Ce and 2.7 eV on Mo)", "before_relaxation": {"source": "a guess, made by putting other elements into another crystal's structure, with its cell estimated from like compounds, by learned potentials and a fit to DFT's volumes", "space_group": "P-4", "cell": {"a": 5.21, "c": 11.25}, "sites": [["Li", "2g", 0, 0.5, 0.2793], ["Ce", "1a", 0, 0, 0], ["Am", "1d", 0.5, 0.5, 0.5], ["Mo", "1b", 0, 0, 0.5], ["Mo", "1c", 0.5, 0.5, 0], ["Mo", "2g", 0, 0.5, 0.749], ["O", "4h", 0.1456, 0.2498, 0.417], ["O", "4h", 0.1478, 0.7416, 0.8341], ["O", "4h", 0.2405, 0.3533, 0.6603], ["O", "4h", 0.2591, 0.6566, 0.0834]]}}, "values": {"formation_energy_eV_per_atom": -2.441, "energy_above_hull_meV_per_atom": 8, "band_gap_eV": 0.0, "states_at_fermi_level_per_eV_per_atom": 0.29, "unenhanced_sommerfeld_coefficient_mJ_per_K2_per_mol_of_atoms": 0.68, "density_g_per_cm3": 5.52, "volume_Å3_per_atom": 13.0, "magnetic_order": "ferromagnetic", "kind_of_order_is_decided_in_this_method": false, "net_moment_μB_per_formula_unit": 7.0, "band_gap_with_spin_orbit_eV": 0.06, "dimensions_of_bonding": 3, "is_polar": false, "nearest_neighbours_Å": {"Mo–O": 1.77, "Li–O": 2.21, "Am–O": 2.41, "Ce–O": 2.46}, "neighbours": {"Li": "8 O at 2.21 to 2.68 Å [LiO₈ triangular dodecahedron]", "Ce": "8 O (4 at 2.46 and 4 at 2.47 Å) [CeO₈ triangular dodecahedron]", "Am": "8 O (4 at 2.41 and 4 at 2.47 Å) [AmO₈ triangular dodecahedron]", "Mo1, Mo2 and Mo3": "4 O at 1.77 to 1.79 Å [MoO₄ tetrahedron, angles 107 to 115°]", "O1 and O3": "1 Mo at 1.78 to 1.79 Å, 1 Li at 2.21 to 2.40 Å and 1 Am at 2.41 to 2.47 Å", "O2 and O4": "1 Mo at 1.77 to 1.78 Å, 1 Ce at 2.46 to 2.47 Å and 1 Li at 2.61 to 2.68 Å"}, "shortest_distances_of_other_pairs_Å": {"Li–Am": 3.65, "Li–Mo": 3.65, "Ce–Mo": 3.71, "Am–Mo": 3.71, "Mo–Mo": 3.84}, "lowest_mixture_of_other_formulas": [{"formula": "Ce2Mo3O12", "space_group": "C2/c", "share_of_atoms": 0.354, "formation_energy_eV_per_atom": -2.624, "structure_is_from": "the Materials Project"}, {"formula": "Am2Mo3O12", "space_group": "C2/c", "share_of_atoms": 0.354, "formation_energy_eV_per_atom": -2.446, "structure_is_by_analogy": true}, {"formula": "Li2MoO4", "space_group": "R-3", "share_of_atoms": 0.292, "formation_energy_eV_per_atom": -2.242, "structure_is_from": "the Materials Project"}], "energy_above_that_mixture_meV_per_atom": 8}, "notes_on_the_results": {"notes": ["Through its 8 O, Li shares edges with 2 Ce and 2 Am, and corners with 8 Mo. Through its 8 O, Ce shares edges with 4 Li, and corners with 8 Mo. Through its 8 O, Am shares edges with 4 Li, and corners with 8 Mo. Through its 4 O, Mo1 shares corners with 4 Li and 4 Am. Through its 4 O, Mo2 shares corners with 4 Li and 4 Ce. Through its 4 O, Mo3 shares corners with 4 Li, 2 Ce and 2 Am.", "The formation energy is relative to bcc Li, Ce's fitted energy, distorted double hcp Am (antiferromagnetic in r²SCAN, unlike the real metal), Mo's fitted energy and O₂'s fitted energy.", "The relaxed crystal is itself among the listed phases, one built by analogy with a form of Li₂CeSmMo₄O₁₆.", "The magnetic order is undecided, since the lowest states are too close to rank with confidence.", "Occupations of the f and d shells' natural orbitals, out of 1 for each spin, with U = 1 eV on Ce and 2.7 eV on Mo: Ce, majority 0.93, 0.03, 0.02 × 2, 0.01 × 3 and minority 0.03, 0.02 × 2, 0.01 × 4; Mo1, majority 0.41, 0.40 × 3, 0.39 and minority 0.40, 0.39 × 3, 0.37; Mo2, 0.41, 0.40 × 3, 0.37 in both spins; Mo3, majority 0.40 × 3, 0.39 × 2 and minority 0.40 × 2, 0.39, 0.38 × 2.", "Any gap is under 0.05 eV. Its Fermi level lies about 0.1 eV above a gap of about 0.6 eV, with 1 electron between them for every 24 atoms, and about 0.2 eV below a gap of about 0.8 eV, with 1 hole between them for every 24 atoms. r²SCAN puts the filled 5f levels of americium too high and the empty ones too low, which can close a gap, and then makes its magnetic order unreliable.", "The crystal comes out as a metal with its U, which suits insulators: a U favours moments, and an order of charges or orbitals that would open a gap can be missed."]}, "run_times": {"relaxation_and_ground_state": ["r²SCAN+U single point, with its SCF unconverged (24 atoms, 36 k-points, spin-polarised): 6.2 min on 4 vCPUs (Intel Xeon).", "r²SCAN+U single point, with its SCF unconverged, 2 runs (48 atoms, 432 k-points, spin-polarised): 87 min to 4.3 h each on 32 vCPUs (Intel Xeon).", "r²SCAN+U single point, 23 runs (spin-polarised): from 67 s (24 atoms, 75 k-points, light settings) to 39 min (48 atoms, 32 k-points, light settings) on 16 vCPUs, summing to 2.3 h.", "r²SCAN+U single point, 3 runs (24 atoms, spin-polarised): from 2.4 min (16 k-points, light settings) to 3.3 min (36 k-points) on 4 vCPUs, summing to 8.7 min.", "r²SCAN+U single point (96 atoms, 64 k-points, spin-polarised, light settings): 2.2 h on 32 vCPUs (Intel Xeon).", "r²SCAN+U search for the lowest filling of the orbitals, 2 runs (24 atoms, 8 k-points, spin-polarised, light settings): 23 s to 4.3 min each on 4 vCPUs.", "r²SCAN+U relaxation, with its SCF unconverged, 3 runs (24 atoms, spin-polarised): from 2.4 min (128 k-points) to 10 min (294 k-points) on 16 vCPUs, summing to 19 min.", "r²SCAN+U relaxation, 2 runs (24 atoms, spin-polarised): 17 min (294 k-points, 7 steps) and 37 min (128 k-points, 10 steps) on 16 vCPUs (Intel Xeon).", "r²SCAN+U relaxation, 2 runs (24 atoms, spin-polarised): 5.9 min (294 k-points, 2 steps) and 13 min (128 k-points, 12 steps) on 32 vCPUs (AMD EPYC).", "r²SCAN+U single point, out of memory, 2 runs (spin-polarised): 19 s (48 atoms, 432 k-points) and 58 s (96 atoms, 216 k-points) on 32 vCPUs (Intel Xeon).", "r²SCAN+U single point with band energies (24 atoms, 864 k-points, bands at 123 k-points, spin-polarised): 16 min on 32 vCPUs (Intel Xeon).", "r²SCAN+U single point with band energies (24 atoms, 864 k-points, bands at 6 k-points, spin-polarised): 2.6 min on 16 vCPUs (AMD EPYC).", "r²SCAN+U single point with band energies, with its SCF unconverged (24 atoms, 864 k-points, bands at 6 k-points, spin-polarised): 7.5 min on 16 vCPUs (AMD EPYC).", "r²SCAN+U single point with density of states (24 atoms, 64 k-points, 512-point k-mesh for the density of states, spin-polarised): 3.1 min on 16 vCPUs (Intel Xeon).", "r²SCAN+U+SOC single point with density of states (24 atoms, 64 k-points, 512-point k-mesh for the density of states): 35 min on 16 vCPUs (Intel Xeon).", "r²SCAN+U+SOC single point with band energies, 2 runs (24 atoms, 64 k-points): 23 min (bands at 13 k-points) and 32 min (with a search for the band edges over many further k-points) on 16 vCPUs (Intel Xeon).", "Together these used 360 vCPU-hours."]}}